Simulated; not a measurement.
{"formula": "TiNi4Ir", "space_group": "F-43m", "property": "orbital make-up of the electronic states", "method": {"name": "r²SCAN, with Löwdin's projections of the states", "program": "our DFT code", "known_error": "In our tests on 61 crystals, our DFT code and VASP agreed within 0.05 eV on a centre and 1 point on a share nine times in ten, but another choice of orbitals often changes a share by 10 to 60% of itself, and typically moves a centre by 0.1 eV, or by 0.3 for an early metal's d and 0.7 for a metal's p."}, "notes": ["Our DFT code projects the states on free atoms' orbitals, made orthogonal by Löwdin's method, and our own script averages over energy, so counts and shares are approximate.", "A shell's centre is the mean energy of the middle 80% of its filled states, over all its element's atoms, and its marks are the means around their 10% and 90% points. Its count includes its share of the bonds, so a formally empty shell has one too.", "Energies are from the Fermi level, and states are counted down to −12 eV, or −17 for Ti 3d. A shell may have gaps between its marks, so its centre is a mean and needn't be a level. Weight in a distant band can pull a mark far out, and the centre too.", "Densities of states are of both spins, and are converged to about 5%, except beside narrow peaks and in dips. Those at the Fermi level are averaged over about 0.1 eV, so beside a steep edge they take in its tail.", "The rest of the states lies in shells that aren't named, such as most elements' outer s, or in no orbital, as between the atoms. Most metals' empty p shells aren't projected on, so their neighbours' counts and shares take in part of that weight.", "These states are calculated without spin–orbit coupling, which would split Ir 5d."], "caution": "The crystal's structure or ground state is in some doubt; see the notes after the results.", "structure": {"cell": {"a": 6.568}, "sites": [["Ti", "4a", 0, 0, 0], ["Ni", "16e", 0.6242, 0.6242, 0.6242], ["Ir", "4c", 0.25, 0.25, 0.25]], "relaxed_in": "r²SCAN", "starting_structure": "a calculated one from the Alexandria database"}, "values": {"filled_shells": {"Ti 3d": {"electrons_per_atom": 2.9, "centre_eV": -2.33, "lower_mark_eV": -5.1, "upper_mark_eV": -0.5}, "Ni 3d": {"electrons_per_atom": 8.8, "centre_eV": -2.18, "lower_mark_eV": -4.2, "upper_mark_eV": -0.5}, "Ir 5d": {"electrons_per_atom": 8.1, "centre_eV": -2.96, "lower_mark_eV": -5.0, "upper_mark_eV": -0.5}}, "states_at_the_fermi_level_per_eV_per_atom": 0.72, "mean_states_per_eV_per_atom_in_ranges_from_the_fermi_level": {"−1.5 to 0 eV": 1.93, "−0.3 to 0 eV": 1.19, "0 to 0.3 eV": 0.58, "0 to 1.5 eV": 0.68}, "shares_at_the_fermi_level_percent": {"Ni 3d": 60, "Ir 5d": 19, "Ti 3d": 11, "the rest": 10}, "states_at_the_fermi_level_per_eV_per_atom_of_its_element": {"Ti 3d": 0.47, "Ni 3d": 0.65, "Ir 5d": 0.81}}, "ground_state": {"method": "r²SCAN", "program": "our DFT code", "energy_above_hull_meV_per_atom": 82, "magnetic_order": "ferrimagnetic"}, "notes_on_the_results": {"notes": ["Within 1.5 eV of the Fermi level the density of states, per eV and atom and averaged over about 0.1 eV, is highest (2.56) at −0.75 eV. It stays above half of that from −1.48 to −0.18 eV. Within 1.5 eV of the Fermi level it is lowest (0.49) at +1.15 eV.", "The remaining notes are on the crystal's structure and ground state.", "DFT often gives a metal weak moments that the real one lacks, so this one's may not be real."]}, "run_times": {"this_property": ["Our DFT code, r²SCAN single point with density of states (6 atoms, 9×9×9 k-mesh, 17×17×17 k-mesh for the density of states, spin-polarised): 2.1 min on 4 vCPUs (Intel Xeon)."]}}